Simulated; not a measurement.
{"property": "core-level binding energies and their shifts (XPS)", "surface": "β-Si₃N₄(0001) with 6.0 F and 6.0 NH per nm²", "species": "Hf(OMe)4 (tetramethoxohafnium), adsorbed whole. Its Hf is bonded to 1 F of the surface. It accepts 2 hydrogen bonds.", "structure_from": "r²SCAN+rVV10 in our DFT code relaxed it, after a search with a learned potential. It's the lowest structure found in which the adsorbate stays whole, but the search also met a lower product of a reaction. In that functional it lies at -0.90 eV from the clean slab and the free adsorbate.", "series": ["Core levels after adsorption of compounds of Hf on β-Si₃N₄(0001) with 6.0 F and 6.0 NH per nm², changing the ligands"], "slab": "The slab was cut from the bulk crystal, with five atomic planes. Its lowest layers are held at the bulk's places, and their cut bonds are capped with H. Its top was annealed with the learned potential PET-MAD-S 1.6, and r²SCAN+rVV10 then chose among several forms. Here its cell has 45 Si, 60 N, 39 H, 9 F, Hf, 4 C and 4 O in all, on 1.50 nm², which makes 0.67 of the added species per nm². The crystal's own narrow channels run straight through the slab, to its held back. Its lowest empty level lies at its back.", "definition": "A binding energy is the energy that takes one electron out of that atom's core shell, with the other electrons relaxed and the nuclei held, as in the main line of an X-ray photoelectron spectrum (XPS). It counts from the clean face's vacuum level, with the substrate's own lines held where they are on the clean face, as spectra are aligned in practice. A measured spectrum counts from the sample's Fermi level, and so lies several eV lower, so it's the distances between the lines here, the substrate's included, that compare with one. A shift is this line less the other, so that a positive one is a higher binding energy. Its initial-state part is the change in the depth of the shell's Kohn–Sham level without a hole, and its final-state part is the rest, which is negative where the hole is better screened. Satellites, multiplets and vibrations are left out.", "method": "Plane-wave PAW DFT in VASP 6.6.1, in r²SCAN, HSE06 and PBEsol, all on that one structure, with a cutoff of 450 eV, real-space projectors, Gaussian smearing of 0.05 eV, the Γ point, and the Coulomb kernel cut off across the vacuum. The PAW files are Si_GW, N_GW, H, F, Hf_sv_GW, C and O. Each energy is the difference of two self-consistent total energies, with and without the hole (ΔSCF). The hole is spherical and has no spin, and the rest of the core is frozen. The runs have no spin. The electron leaves the slab. Our own classical correction turns the thin slab, with a hole in every cell, into a thick solid with one hole. It treats the hole as a charge in a layered dielectric (after Komsa and Pasquarello, Phys. Rev. Lett. 110, 095505, 2013), whose permittivity is the slab's own answer to a field in r²SCAN. With a hole the bands' fillings are held, with few or no empty bands, so VASP's warnings of too few bands and of their order are expected. The energy is minimised until a step gains under 3 meV, or for at most 16 steps (twice, if those still gain over 30), in PBEsol from the ground state's orbitals, and then in each other functional from the last one's. That aims at the state which grows out of the ground state, though where the hole pulls an empty level down, electrons can drift into it. Charges are Bader's, from critic2, and count the hole's own. They're only a rough guide to a shift, since a hole makes its atom's basin swell, and the border between two atoms of one element moves easily. So a species' gain of Bader electrons overstates what the hole draws from the slab, most of all where its atom is bonded to the surface. A bond here is a distance within about 0.4 Å of the sum of two covalent radii.", "scale": "The calculation gives only differences, so each functional is made to match one measured line of each element, which no shift depends on: Hf 4f7/2 at 14.2 eV from the Fermi level in hafnium (as given by the X-Ray Data Booklet), with HSE06 made to match r²SCAN on HfCl4 gas instead; O 1s at 539.9 eV in H2O gas (as given by Ozaki et al., 2016); C 1s at 290.84 eV in CH4 gas (as given by Wang and Chong, 2025); F 1s at 694.31 eV in HF gas (as given by Beach, 1985); N 1s at 405.52 eV in NH3 gas (as given by Jana and Herbert, 2023); Si 2p3/2 at 107.1 eV in SiH4 gas (our estimate from the 107.3 eV that Ozaki et al., 2016 give for Si 2p, which we take for the doublet's centre). ", "known_errors": "Our lab check was on OH, water and small molecules on oxides, half of them on TiO₂. r²SCAN missed 14 measured shifts between two lines of one element in one sample by 0.30 eV on average, or 11% of their mean size (HSE06 by 0.31 eV and PBEsol by 0.29 eV), and by 1.1 at most, and had the right sign in 14 of the 14 of 0.2 eV or more. It missed 4 distances between lines of unlike elements by 0.34 eV on average, or 0.16% (HSE06 by 0.26 eV and PBEsol by 0.53 eV), and by 0.5 at most. That met our own marks. It had no case like this one, with such a species on this sort of substrate, so these values' errors may be larger. A transition metal's own line in a compound is less sure: r²SCAN missed 6 measured shifts of Ti, Cr, Fe and Co between gases by 0.45 eV on average, or 18% (HSE06 by 0.30 eV). The scale of Hf is set in a metallic crystal, and carries over to other materials less well. On such scales r²SCAN's binding energies of gases were off from measurements by -0.1 to +0.1 eV for Sn, -1.2 to -0.3 eV for Ti, -1.1 to -0.3 eV for Cr, +0.3 to +0.4 eV for Fe and +0.2 to +0.9 eV for Co (at most 0.3%), and no other element was tested. A distance between such a line and another element's has that error too, and shifts between like compounds should be surer. On the molecules by which we chose the PAW files, r²SCAN's shifts differed on average from those of all-electron PySCF, whose whole core relaxes, by 0.04 eV for Hf (2%; 3 molecules; 0.25 eV in the final-state part alone), 0.03 eV for O (2%; 8 molecules; 0.05 eV in the final-state part alone), 0.05 eV for C (1%; 10 molecules; 0.03 eV in the final-state part alone), 0.03 eV for F (3%; 8 molecules; 0.01 eV in the final-state part alone), 0.04 eV for N (1%; 8 molecules; 0.02 eV in the final-state part alone) and 0.18 eV for Si (7%; 6 molecules; 0.11 eV in the final-state part alone). In tests on a few insulators and semiconductors, a line moved by 0.03 eV on average and 0.16 at most with the holes twice as far apart, at the same coverage (21 holes, in PBEsol); by 0.03 eV on average and 0.10 at most with a thicker slab (9 holes, in PBEsol); by 0.01 eV on average and 0.08 at most with a finer k-mesh (15 holes, in PBEsol); by 0.03 eV on average and 0.13 at most with a cutoff of 600 eV and exact projectors (9 holes, in r²SCAN). Between our thin slabs of one compound, the distance of the substrate's own lines from each other varies by up to about 0.4 eV (0.7 in SrTiO₃). No shift of a surface species from a free molecule was checked against measurements, and such a one also has the error of the face's vacuum level. The lines are for this coverage, and include the field of the species in the other cells. In three PBEsol tests outside metals, a quarter of the coverage moved a line by 0.14 to 0.37 eV, or 14 to 27% of the species' change to the vacuum level. A line also depends on its structure: bonds 0.02 Å shorter moved one molecule's Hf 4f by 0.22 eV.", "substrate": {"about": "Its own lines are of a hole on one atom near the clean slab's middle, which is only 4 Å under its outermost atoms, moved by their initial-state shifts to the mean of that element's atoms there.", "binding_energy_eV": {"Si 2p3/2": {"r²SCAN": 106.79, "HSE06": 106.86, "PBEsol": 106.63}, "N 1s": {"r²SCAN": 402.71, "HSE06": 402.8, "PBEsol": 402.81}}, "standard_deviation_of_those_atoms'_levels_in_r²SCAN_eV": {"Si": 0.01, "N": 0.11}, "electronic_permittivity_in_the_slab's_middle_in_r²SCAN": 4.0, "change_of_the_vacuum_level_from_the_clean_face's_in_r²SCAN_eV": -0.5}, "lines": [{"line": "Hf 4f7/2", "atom": "Hf1", "which_is": "Hf in Hf(OMe)4, bonded to 4 O, and to F of the surface", "atoms_like_it_with_itself": 1, "bond_lengths_ang": {"O": [1.9, 1.93, 1.97, 1.97], "surface F": [2.38]}, "height_over_the_clean_face's_outermost_heavy_atom_ang": 2.3, "binding_energy_eV": {"r²SCAN": 21.39, "HSE06": 21.41, "PBEsol": 21.05}, "shifts": [{"from": "free Hf(OMe)4's Hf bonded to 4 O", "eV": {"r²SCAN": -0.14, "HSE06": -0.14, "PBEsol": -0.15}, "initial-state_part_in_r²SCAN_eV": 0.64, "final-state_part_in_r²SCAN_eV": -0.78}], "in_r²SCAN": {"bader_charge_without_and_with_the_hole_e": [2.58, 2.73], "species'_gain_of_bader_electrons_with_the_hole": 0.07, "correction_for_the_hole's_images_already_included_eV": 2.54}}, {"line": "O 1s", "atom": "O2", "which_is": "O in Hf(OMe)4, bonded to C and Hf", "atoms_like_it_with_itself": 4, "bond_lengths_ang": {"C": [1.41], "Hf": [1.97]}, "hydrogen_bonds": ["accepted from N, 2.01 Å from the H"], "height_over_the_clean_face's_outermost_heavy_atom_ang": 1.5, "binding_energy_eV": {"r²SCAN": 536.31, "HSE06": 536.3, "PBEsol": 536.41}, "shifts": [{"from": "free Hf(OMe)4's O bonded to C and Hf", "eV": {"r²SCAN": -0.57, "HSE06": -0.58, "PBEsol": -0.59}, "initial-state_part_in_r²SCAN_eV": 0.35, "final-state_part_in_r²SCAN_eV": -0.92}], "in_r²SCAN": {"bader_charge_without_and_with_the_hole_e": [-1.22, -0.7], "species'_gain_of_bader_electrons_with_the_hole": 0.07, "range_of_the_like_atoms'_initial-state_shifts_from_this_one_eV": [-0.03, 0.37], "correction_for_the_hole's_images_already_included_eV": 2.45}}, {"line": "C 1s", "atom": "C3", "which_is": "C in Hf(OMe)4, bonded to 3 H and O", "atoms_like_it_with_itself": 4, "bond_lengths_ang": {"H": [1.09, 1.09, 1.1], "O": [1.41]}, "height_over_the_clean_face's_outermost_heavy_atom_ang": 2.3, "binding_energy_eV": {"r²SCAN": 291.29, "HSE06": 291.31, "PBEsol": 291.21}, "shifts": [{"from": "free Hf(OMe)4's C bonded to 3 H and O", "eV": {"r²SCAN": -0.69, "HSE06": -0.7, "PBEsol": -0.72}, "initial-state_part_in_r²SCAN_eV": 0.23, "final-state_part_in_r²SCAN_eV": -0.92}], "in_r²SCAN": {"bader_charge_without_and_with_the_hole_e": [0.55, -0.55], "species'_gain_of_bader_electrons_with_the_hole": 0.06, "range_of_the_like_atoms'_initial-state_shifts_from_this_one_eV": [-0.02, 0.39], "correction_for_the_hole's_images_already_included_eV": 2.5}}, {"line": "F 1s", "atom": "F4", "which_is": "surface F bonded to Si, and to Hf of the species", "atoms_like_it_with_itself": 1, "bond_lengths_ang": {"Si": [1.62], "species Hf": [2.38]}, "height_over_the_clean_face's_outermost_heavy_atom_ang": 0.0, "binding_energy_eV": {"r²SCAN": 692.36, "HSE06": 692.31, "PBEsol": 692.21}, "in_r²SCAN": {"bader_charge_without_and_with_the_hole_e": [-0.87, -0.07], "correction_for_the_hole's_images_already_included_eV": 2.2}}], "agreement_of_the_functionals": {"shifts_whose_sign_they_agree_on": 3, "shifts_whose_sign_they_disagree_on": 0, "their_mean_span": "0.02 eV, or 5% of the shifts' mean size"}, "clean_face's_top_atoms'_binding_energies_in_r²SCAN_eV": ["F bonded to Si, 0.0 Å deep: 691.83"], "structure": {"about": "In Å, with z along the outward normal. The atoms with lines are numbered, and the rest of the species and the slab's nearest atoms follow.", "cell_ang": [[13.158, 0.0, 0.0], [-6.579, 11.395, 0.0], [0.0, 0.0, 25.0]], "atoms": ["Hf1 0.00 0.00 0.00", "O2 -1.65 0.80 -0.72", "C3 2.67 1.56 0.05", "F4 0.14 -0.56 -2.31", "C -0.07 0.78 3.19", "O -0.04 0.59 1.81", "H 0.82 1.33 3.51", "H -0.96 1.34 3.48", "H -0.08 -0.19 3.71", "O 1.62 0.92 -0.65", "H 3.58 1.54 -0.54", "H 2.41 2.61 0.24", "H 2.87 1.07 1.01", "C -2.79 1.37 -0.12", "H -3.39 0.61 0.40", "H -3.43 1.83 -0.88", "H -2.51 2.14 0.61", "C 0.18 -3.30 0.26", "O 0.03 -1.92 0.13", "H -0.65 -3.82 -0.22", "H 1.12 -3.63 -0.20", "H 0.20 -3.59 1.32", "Si -0.35 -1.44 -3.57", "H -1.70 1.32 -2.66", "H 1.81 0.93 -2.65", "F -2.16 3.55 -2.26", "F -2.17 -4.06 -2.26", "F 2.56 -4.13 -2.26", "H 0.39 -3.48 -2.71", "F 4.43 -0.26 -2.27", "N -2.03 -1.66 -3.38", "F 2.56 3.50 -2.27", "N 0.16 -0.63 -4.99", "F -4.06 -0.37 -2.28", "N 0.40 -2.96 -3.57", "N 2.23 0.70 -3.56", "N -2.12 1.08 -3.57", "N 4.56 2.14 -3.38", "Si 1.21 0.75 -4.93", "Si 3.91 0.56 -3.54", "Si -3.07 -0.31 -3.53", "Si 3.51 3.49 -3.54", "F 6.71 3.21 -2.26"]}, "run_times": ["the ground state of a slab in VASP, in PBEsol and then r²SCAN and then HSE06, with its answer to a field (162 atoms): 2,945 s on 16 vCPUs (Intel Xeon).", "a core hole of a slab in VASP, in PBEsol and then r²SCAN and then HSE06, 4 runs (162 atoms): 1,323 to 2,102 s each on 16 vCPUs (AMD EPYC, Intel Xeon)."]}